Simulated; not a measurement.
{"formula": "Ti2AgAu", "space_group": "Pmma", "property": "magnetic ground state among collinear orders", "method": {"name": "r²SCAN", "program": "dft", "known_error": "On metals with no moment on V to Ni or in an f shell in our tests, it told rightly whether a magnet has a net moment or is an antiferromagnet in 4 of 7, gave moments to 7 of 18 that have no magnetic order, and made weak magnets' moments several times too large. Its competing phases and elements may have used any of our builds. Put on one zero, their energies agreed within 0.13 meV per atom in nine of ten, but about one magnetic run in fifty ended in another state."}, "notes": ["The values leave out spin–orbit coupling."], "values": {"magnetic_order": "none", "kind_of_order_is_decided_in_this_method": true, "net_moment_μB_per_formula_unit": 0.0}, "structure": {"cell": {"a": 4.639, "b": 4.64, "c": 6.244}, "sites": [["Ti", "2e", 0.25, 0, 0.1283], ["Ti", "2f", 0.25, 0.5, 0.8655], ["Ag", "2e", 0.25, 0, 0.6272], ["Au", "2f", 0.25, 0.5, 0.3593]], "relaxed_in": "r²SCAN", "starting_structure": "a calculated one from the Open Quantum Materials Database"}, "ground_state": {"method": "r²SCAN", "program": "dft", "energy_above_hull_meV_per_atom": 48}, "notes_on_the_results": {"notes": ["No lower state came from starting with parallel or opposed spins."]}}